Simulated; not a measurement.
{"formula": "Na2NiVF7", "space_group": "Imma", "property": "a calculation that gave no result", "of": {"calculation": "magnetocrystalline anisotropy", "settings": {"functional": "r2SCAN", "self-consistent": false}}, "method": {"name": "magnetocrystalline anisotropy, for the crystal as relaxed in r²SCAN+U (U = 2.4 eV on Ni and 1 eV on V)", "program": "dft"}, "notes": ["The remaining notes are on the crystal's structure and ground state.", "In our tests on five chlorides and bromides, the gap in r²SCAN with a U was up to 1.5 eV too narrow. We have tested no fluoride, whose gap may be several eV too narrow.", "r²SCAN+U can choose the wrong magnetic order, or give one to a crystal that really has none."], "structure": {"cell": {"a": 7.221, "b": 10.253, "c": 7.434}, "sites": [["Na", "4a", 0, 0, 0], ["Na", "4c", 0.25, 0.25, 0.25], ["Ni", "4d", 0.25, 0.25, 0.75], ["V", "4b", 0, 0, 0.5], ["F", "4e", 0, 0.25, 0.8518], ["F", "8h", 0, 0.0913, 0.2691], ["F", "16j", 0.2014, 0.1167, 0.5608]], "relaxed_in": "r²SCAN+U (U = 2.4 eV on Ni and 1 eV on V)", "starting_structure": "a calculated one from the Materials Project"}, "ground_state": {"method": "r²SCAN+U", "program": "dft", "energy_above_hull_meV_per_atom": 7, "magnetic_order": "ferrimagnetic"}, "notes_on_the_results": {"notes": ["The anisotropy is not settled, since the spins' response to spin–orbit coupling comes out unstable. An unstable response may be the method's fault, or the calculated collinear order may be no minimum."]}, "run_times": {"this_calculation": ["r²SCAN single point with force-theorem magnetic anisotropy, stopped by an error, 3 runs (22 atoms, 45 k-points, spin-polarised): 35 to 74 s each on 16 vCPUs (AMD EPYC), summing to 2.9 min."]}}